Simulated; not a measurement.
{"formula": "CoNb4S8", "space_group": "P6_3/mmc", "property": "altermagnetism and spin splitting", "method": {"name": "r²SCAN", "program": "dft", "known_error": "Its classing of a given order agreed with a second analysis for all 137 antiferromagnets in our tests, and r²SCAN overstated the largest splitting by 40% in the one metal that we set against photoemission (Yang et al., arXiv:2405.12575)."}, "notes": ["In the calculated order, spins are opposed in all of the Co–Co pairs at 5.99 Å and in none at 6.69 Å. The real crystal's pattern can be another.", "A mean splitting is over a k-mesh with points where symmetry allows no splitting, which in our tests made it typically 5% too low, and can hide most of a small one.", "The remaining notes are on the crystal's structure and ground state.", "Without a U, r²SCAN can turn an insulating sulfide or selenide with moments into a metal, as r²SCAN did GaV₄S₈ in our tests, though most such metals had no gap in HSE06 either.", "r²SCAN can give a metal moments that are too large, or that the real one lacks, and can choose the wrong order."], "structure": {"cell": {"a": 6.693, "c": 11.975}, "sites": [["Co", "2a", 0, 0, 0], ["Nb", "2b", 0, 0, 0.25], ["Nb", "6h", 0.4929, 0.9858, 0.25], ["S", "4f", "1/3", "2/3", 0.1166], ["S", "12k", 0.1667, 0.3334, 0.621]], "relaxed_in": "r²SCAN", "starting_structure": "a calculated one from the Materials Project"}, "values": {"is_altermagnet": true, "largest_spin_moment_within_a_sphere_μB": 2.04, "wave_type": "g", "mean_splitting_in_the_top_1_eV_of_filled_states_eV": 0.017, "mean_splitting_in_the_bottom_1_eV_of_empty_states_eV": 0.014, "largest_splitting_in_those_filled_states_eV": 0.238, "largest_spin_polarisation_of_a_current_percent": 0, "is_clearly_below_other_sorts_of_order": null, "best_other_order_less_best_altermagnet_meV_per_magnetic_atom": 15}, "ground_state": {"method": "r²SCAN", "program": "dft", "energy_above_hull_meV_per_atom": 0, "magnetic_order": "antiferromagnetic"}, "notes_on_the_results": {"notes": ["It is an altermagnet, of g-wave type. No translation or inversion takes one spin's atoms to the other's, but a sixfold screw rotation does. So the two spins' bands are split, with a sign that changes across four surfaces through Γ. Of the orders that were searched, the best that isn't an altermagnet lies 15 meV per Co higher. That compares the best order of each sort on the structure and k-points of the search's rougher runs, and so leaves out what each gains by relaxing. An order that alternates from cell to cell is no altermagnet. For each of the 3 distinct ways to double the cell, the one that is most like this order was also run, with no atom moved from this order's own relaxed structure. The lowest of those, which alternates across the (001) planes, lies 18 meV per Co higher. The energy that is given for the best other order counts the lowest of the doubled cells too.", "The splittings leave out spin–orbit coupling, and are between each band and the same band of the other spin at its k-point. The largest splitting found in the top 1 eV of the filled states is 0.24 eV, between −0.24 and −0.01 eV from the Fermi level, at a point near k = (0.3, 0, 0.17). Bands are paired in order of energy, which understates a splitting where they cross. By its symmetry, a current is unpolarised in every direction. Here k is in the reciprocal axes of the conventional cell."]}, "run_times": {"this_property": ["r²SCAN single point, 4 runs (spin-polarised): from 15 s (26 atoms, 144 k-points) to 2.0 min (52 atoms, 72 k-points) on 16 vCPUs (AMD EPYC), summing to 4.6 min."]}}